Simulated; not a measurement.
{"formula": "BaBi2O5", "space_group": "Cmcm", "property": "band gap", "method": {"name": "HSE06, without phonons or spin–orbit coupling, but for the values that name the coupling", "program": "dft", "known_error": "In our tests HSE06 closed several narrow gaps, of up to 0.3 eV, and an optical one of 0.75 eV. A zero can also be false where the real crystal has a lower symmetry."}, "notes": ["The calculation keeps the crystal's symmetry, so it could miss a gap that needs orbitals or charges to order, or atoms to pair."], "caution": "The crystal's structure or ground state is in some doubt; see the notes after the results.", "structure": {"cell": {"a": 4.299, "b": 11.765, "c": 11.184}, "sites": [["Ba", "4c", 0, 0.0956, 0.25], ["Bi", "8f", 0, 0.3629, 0.0569], ["O", "4c", 0, 0.3268, 0.25], ["O", "8f", 0, 0.1778, 0.5104], ["O", "8f", 0, 0.4522, 0.611]], "relaxed_in": "r²SCAN", "starting_structure": "a calculated one from the Alexandria database"}, "values": {"band_gap_eV": 0.0, "band_gap_with_spin_orbit_eV": 0.0}, "ground_state": {"method": "r²SCAN", "program": "dft", "energy_above_hull_meV_per_atom": 79, "band_gap_eV": 0.0, "band_gap_with_spin_orbit_eV": 0.0, "magnetic_order": "none"}, "notes_on_the_results": {"notes": ["The valence and conduction bands overlap, by at least 0.12 eV.", "When HSE06 is made self-consistent with spin–orbit coupling, any gap is still under 0.05 eV.", "The remaining notes are on the crystal's structure and ground state.", "Learned potentials relaxed some other structures of this formula and put them higher, and DFT didn't calculate them, so one may still be lower.", "The ground state's bands, in r²SCAN, touch or overlap only slightly, and that functional can close a real gap."]}, "run_times": {"this_property": ["HSE06 single point with band energies (16 atoms, 81 k-points, bands at 9 k-points): 4.7 min on 16 vCPUs (AMD EPYC).", "HSE06+SOC single point with band energies (16 atoms, 81 k-points, bands at 3 k-points): 43 min on 32 vCPUs (AMD EPYC).", "Together these used 24 vCPU-hours."]}}